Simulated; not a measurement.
{"formula": "YbAgGe", "space_group": "P-62m", "property": "relaxed structure and ground state", "method": {"name": "MS2", "program": "VASP 6.6.1", "in_general": "The crystal is relaxed with density functional theory in VASP, a plane-wave PAW code, using MS2, a meta-GGA functional, with spin. DFT starts from a learned potential's guess (PET-MAD or PET-OMat) where that lies near the starting structure, and from the starting structure too where the guess goes far. A few collinear magnetic orders are tried wherever a moment survives, and the relaxation keeps the starting symmetry unless such an order lowers it. All this is at 0 K, for perfectly ordered crystals, without zero-point energy, spin–orbit coupling, a Hubbard U or long-range dispersion forces. VASP gives the energies, forces and stresses, and our own optimiser moves the atoms and the cell, with the stress corrected for the finite cutoff. In our tests, runs on one structure settled in states up to 0.17 eV per atom apart, and volumes were up to 8% too small.", "caveats": ["In our tests on magnetic metals, MS2's runs in VASP on one structure settled in states up to 0.17 eV per atom apart."]}, "notes": ["Yb's 4f electrons are in the valence. Functionals often place such levels poorly, and we haven't tested MS2 on them."], "structure": {"cell": {"a": 6.994, "c": 4.226}, "sites": [["Yb", "3f", 0.4227, 0, 0], ["Ag", "3g", 0.755, 0, 0.5], ["Ge", "1a", 0, 0, 0], ["Ge", "2d", "1/3", "2/3", 0.5]], "relaxed_in": "MS2", "starting_structure": "a measured one from the Crystallography Open Database", "before_relaxation": {"space_group": "P-62m", "cell": {"a": 7.052, "c": 4.139}, "sites": [["Yb", "3f", 0.4184, 0, 0], ["Ag", "3g", 0.7499, 0, 0.5], ["Ge", "1a", 0, 0, 0], ["Ge", "2d", "1/3", "2/3", 0.5]]}}, "values": {"volume_Å3_per_atom": 19.89, "density_g_per_cm3": 9.84, "formation_energy_eV_per_atom": -0.569, "band_gap_eV": 0.0, "magnetic_order": "ferrimagnetic", "net_spin_moment_μB_per_formula_unit": 0.16, "largest_atomic_spin_moment_μB": 0.43}, "measured": ["Measured at an unlisted temperature: a = 7.052 Å and c = 4.139 Å (Zeitschrift für Kristallographie 212, 58, 1997; COD 8103393). The relaxed volume is 0.4% larger. In the measured cell, the relaxed fractional coordinates put every atom within 0.04 Å of its measured place."], "notes_on_the_results": {"notes": ["Relaxed YbAgGe: space group P-62m, 9 atoms in the primitive cell, 19.89 Å³ per atom, 9.84 g/cm³", "Neighbours: Yb has 5 Ge (1 at 2.96 and 4 at 2.97 Å), 6 Ag (2 at 3.14 and 4 at 3.33 Å) and 4 Yb at 3.62 Å. Ag has 4 Ge (2 at 2.69 and 2 at 2.72 Å), 2 Ag at 2.97 Å and 6 Yb (2 at 3.14 and 4 at 3.33 Å). Ge1 has 6 Ag at 2.72 Å and 3 Yb at 2.96 Å. Ge2 has 3 Ag at 2.69 Å and 6 Yb at 2.97 Å.", "Formation energy: −0.569 eV per atom, from fcc Yb (space group Fm-3m), fcc Ag (space group Fm-3m) and Ge (space group Fd-3m).", "Magnetism: undecided, since the lowest states are too close to rank with confidence. One has a net moment of 0.5 μB per formula unit, and the results here are for another, which is ferrimagnetic, with a net moment of 0.16 μB per formula unit (μ₀M = 0.031 T). Spins are opposed in 2/3 of the Yb–Yb pairs at 3.62 Å and in none at 4.23 Å. The moments within atomic spheres, whose radii are about 0.4 of each atom's shortest bond and so grow with it, are Yb 0.43 and −0.42 μB. DFT often gives a metal weak moments that the real one lacks, so these may not be real.", "This is the lowest state found from four collinear starts (six more did not converge). On the structure relaxed from parallel spins, rougher runs with fewer k-points give the states these energies in meV per Yb, by the share of Yb–Yb pairs that are opposed: parallel, 0; this order (2/3 at 3.64 Å and none at 4.18 Å), +0.8; none at 3.64 Å and all at 4.18 Å, +2.8; no moments, +22. With each relaxed and with the full k-points, this state lies 0.3 meV per Yb below parallel spins.", "Band gap (MS2): none, so it is a metal. The density of states at the Fermi level, averaged over about 0.1 eV, is 1.76 per eV per atom. Its spin polarisation is 27%, in favour of the minority spin."], "on_the_method": {"caveats": ["Its ground state is ferrimagnetic by opposed spins, unequal in size or number, on sites that are all alike in the starting structure."]}}, "run_times": {"this_calculation": ["VASP, MS2 single point, 3 runs (9 atoms, light settings): from 39 min (45 k-points, spin-polarised) to 4.9 h (200 k-points, spin-polarised) on 4 vCPUs, summing to 6.8 h.", "VASP, MS2 single point, 5 runs (spin-polarised): from 24 min (9 atoms, 360 k-points) to 6.0 h (18 atoms, 180 k-points) on 16 vCPUs, summing to 17 h.", "The learned potential PET-OMat, finite-difference Hessian to precondition DFT's relaxation, 4 runs: from 9 s to 11 s (both of those: 9 atoms) on 4 vCPUs, summing to 38 s.", "VASP, MS2 relaxation, 2 runs (9 atoms, spin-polarised): 4.4 h (360 k-points, 5 steps) and 5.3 h (112 k-points, 6 steps) on 16 vCPUs.", "VASP, MS2 relaxation (9 atoms, 360 k-points, spin-polarised, 5 steps): 4.3 h on 32 vCPUs (AMD EPYC).", "VASP, MS2 single point, unfinished, 6 runs (18 atoms, spin-polarised, light settings): from 6.0 h to 6.0 h (both of those: 144 k-points) on 16 vCPUs (AMD EPYC), summing to 36 h.", "VASP, MS2 relaxation, with its SCF unconverged (9 atoms, 360 k-points, spin-polarised): 3.4 h on 32 vCPUs (AMD EPYC).", "VASP, check of an input that wasn't run, unfinished: 2 s on 32 vCPUs (AMD EPYC).", "VASP, MS2 relaxation, unfinished (18 atoms, 180 k-points, spin-polarised): 10 h on 32 vCPUs (AMD EPYC).", "VASP, MS2 single point with band energies (9 atoms, 360 k-points, bands at 137 k-points, spin-polarised): 5.9 h on 16 vCPUs (Intel Xeon).", "Together these used 1691 vCPU-hours."]}}